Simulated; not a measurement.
{"formula": "Sc2Ru5SiB2", "space_group": "P4/mbm", "property": "Mössbauer parameters", "of": {"nucleus": "99Ru"}, "method": {"name": "r²SCAN", "program": "dft", "known_error": "In our tests its isomer shifts missed 11 measured ones by 0.06 mm/s on average, of a range of 1.9."}, "notes": ["The parameters are for atoms at rest. Velocities are for the γ ray of 89.4 keV. The coupling is eQVzz, for the excited level's tabulated quadrupole moment Q of +231 mb (Stone, IAEA, INDC(NDS)-0833, 2021). A site's number counts its element's sites in the structure's order.", "The isomer shift is against Ru metal, from the density at the nucleus by a straight line that is fitted to the measured shifts of 11 sites. Four of those are complex ions, which we calculated in salts of our own choice. We haven't compared this nucleus's calculated couplings with measured ones.", "Where the asymmetry is near 1, the signs and Vzz's axis say little."], "structure": {"cell": {"a": 9.245, "c": 2.986}, "sites": [["Sc", "4g", 0.1744, 0.6744, 0], ["Ru", "2c", 0, 0.5, 0.5], ["Ru", "8j", 0.0699, 0.2099, 0.5], ["Si", "2a", 0, 0, 0], ["B", "4g", 0.3751, 0.8751, 0]], "relaxed_in": "r²SCAN", "starting_structure": "a calculated one from the Alexandria database"}, "values": {"sites": {"Ru1": {"isomer_shift_mm_per_s": -0.1, "quadrupole_coupling_mm_per_s": 0.67, "Vzz_1e21_V_per_m2": 8.6, "asymmetry": 0.53, "Vzz_axis": "at right angles to c"}, "Ru2": {"isomer_shift_mm_per_s": -0.26, "quadrupole_coupling_mm_per_s": 0.23, "Vzz_1e21_V_per_m2": 2.99, "asymmetry": 0.93, "Vzz_axis": "at right angles to c"}}, "mean_isomer_shift_mm_per_s": -0.23}, "ground_state": {"method": "r²SCAN", "program": "dft", "energy_above_hull_meV_per_atom": 0, "magnetic_order": "none"}, "notes_on_the_results": {"notes": ["By Löwdin's projections, Ru1's d orbitals hold 7.33 electrons, and dxy + dx²−y² − (dxz + dyz)/2 − dz² is −0.37, with z along the axis of Vzz; Ru2's d orbitals hold 7.40 electrons, and dxy + dx²−y² − (dxz + dyz)/2 − dz² is −0.26, with z along the axis of Vzz. These counts move charge from anions to cations, so they compare only between sites with like neighbours, and to about 0.03 electron. A positive imbalance makes Vzz more positive, but uneven p orbitals, which aren't counted, often outweigh it."]}, "run_times": {"this_property": ["r²SCAN single point with electric field gradients, 2 runs (20 atoms): 14 s (352 k-points) and 18 s (700 k-points) on 16 vCPUs (AMD EPYC).", "r²SCAN single point (20 atoms, 352 k-points): 18 s on 16 vCPUs (AMD EPYC).", "Together these used 13 vCPU-minutes."]}}